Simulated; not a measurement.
{"formula": "ErRhSn", "space_group": "P-62m", "property": "surface energy and work function", "of": {"face": "(1 1 -2 0)", "terminations": ["Sn, with 2 Er at 0.48 Å beneath it as cut", "2 Sn, with 3 Rh at 1.00 Å beneath it as cut"]}, "method": {"name": "r²SCAN on a slab", "program": "our DFT code", "known_error": "In our r²SCAN tests, work functions were 0.2 eV too low on average and up to 0.7 (37 faces of 16 crystals), and five elements' mean surface energies within 21% of measurement; compounds' are untested."}, "notes": ["The surface stress is rough: in our test on one face of a metal, it went from 0.8 to 1.9 N/m with the mesh and the thickness.", "The cut breaks 20.6 Er–Sn (3.12 to 3.26 Å), 10.3 Er–Rh (2.96 to 3.05 Å) and 8.2 Rh–Sn (2.81 Å) bonds per nm², for the two new faces together.", "The slab's two sides differ, so its energy and stress are their means, and any pair of numbers is in the order of the terminations.", "The slab is bare and stoichiometric. A learned potential (PET-OMat) chose its cut and starting positions, from which r²SCAN relaxed it, with its middle held. A reconstruction may have been missed, and no other thickness was tried.", "The values leave out spin–orbit coupling.", "The remaining notes are on the crystal's structure and ground state.", "Er is calculated as trivalent, with its 4f electrons held in the core, so their moment and levels are left out. Its PAW file is pslibrary's, regenerated with an added f projector that was set by agreement with VASP.", "The ground state's values with spin–orbit coupling are our DFT code's without it, plus the changes that VASP finds in r²SCAN, since our DFT code can't add it with our PAW files that hold 4f electrons in the core."], "caution": "The crystal's structure or ground state is in some doubt; see the notes after the results.", "values": {"mean_surface_energy_J_per_m2": 1.49, "work_function_eV": [3.61, 4.18], "mean_tensile_surface_stress_averaged_over_directions_N_per_m": 1.6, "outer_atoms_move_out_from_slab_middle_A": [{"Sn": 0.0}, {"Sn": -0.04}]}, "structure": {"cell": {"a": 7.556, "c": 3.713}, "sites": [["Er", "3f", 0.4034, 0, 0], ["Rh", "1a", 0, 0, 0], ["Rh", "2d", "1/3", "2/3", 0.5], ["Sn", "3g", 0.7347, 0, 0.5]], "relaxed_in": "r²SCAN", "starting_structure": "a measured one from the Crystallography Open Database", "slab": {"atoms": 27, "thickness_A": 11.3, "surface_cell": {"a": 3.71, "b": 13.09, "gamma": 90.0}}}, "ground_state": {"method": "r²SCAN", "program": "our DFT code", "energy_above_hull_meV_per_atom": 0, "magnetic_order_without_4f_moments": "none"}, "notes_on_the_results": {"notes": ["Another cut of this face gives 1.47 J/m², as the mean of its two sides.", "The remaining notes are on the crystal's structure and ground state.", "Learned potentials relaxed some other structures of this formula and put them higher, and DFT didn't calculate them, so one may still be lower."]}, "run_times": {"this_property": ["The learned potential PET-OMat, first guess at the structure, which DFT may not use (9 atoms): 9 s on 4 vCPUs (AMD EPYC).", "The learned potential PET-OMat, screening and relaxations of candidate slabs, 3 runs (at most 112 atoms): from 43 s (1 face) to 5.2 min (10 faces) on 16 vCPUs (AMD EPYC), summing to 7.1 min.", "Our DFT code, r²SCAN relaxation in a fixed cell, 5 runs (cell with vacuum): from 43 s (18 atoms, 50 k-points, 5 steps) to 93 s (36 atoms, 30 k-points, 6 steps) on 16 vCPUs (AMD EPYC), summing to 5.4 min.", "Our DFT code, r²SCAN single point, 6 runs: from 34 s (18 atoms, 120 k-points, cell with vacuum) to 80 s (36 atoms, 60 k-points, cell with vacuum) on 16 vCPUs (AMD EPYC), summing to 5.7 min.", "Our DFT code, r²SCAN single point, 3 runs (9 atoms): from 1.7 min (1,200 k-points) to 1.9 min (1,350 k-points) on 4 vCPUs (AMD EPYC), summing to 5.4 min.", "Together these used 5.2 vCPU-hours.", "These runs were for 5 cuts of its faces together."]}}